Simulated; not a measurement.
{"formula": "LaY2InN", "space_group": "P4/mmm", "property": "orbital make-up of the electronic states", "method": {"name": "r²SCAN, with Löwdin's projections of the states", "program": "our DFT code", "known_error": "In our tests on 61 crystals, our DFT code and VASP agreed within 0.05 eV on a centre and 1 point on a share nine times in ten, but another choice of orbitals often changes a share by 10 to 60% of itself, and typically moves a centre by 0.1 eV, or by 0.3 for an early metal's d and 0.7 for a metal's p."}, "notes": ["Our DFT code projects the states on free atoms' orbitals, made orthogonal by Löwdin's method, and our own script averages over energy, so counts and shares are approximate.", "A shell's centre is the mean energy of the middle 80% of its filled states, over all its element's atoms, and its marks are the means around their 10% and 90% points. Its count includes its share of the bonds, so a formally empty shell has one too.", "What a shell has below the lowest energy that is counted, as in the 2s bands of N, O and F, is left out, so its count can be short.", "Energies are from the Fermi level, and states are counted down to −12 eV, or −17 for In 5s. A shell may have gaps between its marks, so its centre is a mean and needn't be a level. Weight in a distant band can pull a mark far out, and the centre too.", "Densities of states are of both spins, and are converged to about 5%, except beside narrow peaks and in dips. Those at the Fermi level are averaged over about 0.1 eV, so beside a steep edge they take in its tail.", "The rest of the states lies in shells that aren't named, such as most elements' outer s, or in no orbital, as between the atoms. Most metals' empty p shells aren't projected on, so their neighbours' counts and shares take in part of that weight.", "The d shells of La and Y are wide enough to take in part of the neighbours' states, so their weight in the filled states and at the Fermi level can be too high.", "The f shell of La is empty in the free atom, so its count is mixed in from other states, and its weight in the filled states and at the Fermi level depends much on the projection.", "These states are calculated without spin–orbit coupling, which would split In 5p."], "structure": {"cell": {"a": 4.865, "c": 5.072}, "sites": [["La", "1a", 0, 0, 0], ["Y", "2e", 0, 0.5, 0.5], ["In", "1c", 0.5, 0.5, 0], ["N", "1b", 0, 0, 0.5]], "relaxed_in": "r²SCAN", "starting_structure": "a calculated one from the Alexandria database"}, "values": {"filled_shells": {"La 5d": {"electrons_per_atom": 2.1, "centre_eV": -2.17, "lower_mark_eV": -5.0, "upper_mark_eV": -0.4}, "La 4f": {"electrons_per_atom": 0.2, "centre_eV": -2.33, "lower_mark_eV": -4.3, "upper_mark_eV": -0.5}, "Y 4d": {"electrons_per_atom": 1.8, "centre_eV": -2.08, "lower_mark_eV": -4.9, "upper_mark_eV": -0.3}, "In 5s": {"electrons_per_atom": 1.1, "centre_eV": -5.66, "lower_mark_eV": -6.1, "upper_mark_eV": -4.6}, "In 5p": {"electrons_per_atom": 2.5, "centre_eV": -1.6, "lower_mark_eV": -2.7, "upper_mark_eV": -0.9}, "N 2p": {"electrons_per_atom": 4.1, "centre_eV": -3.66, "lower_mark_eV": -4.7, "upper_mark_eV": -2.5}}, "states_at_the_fermi_level_per_eV_per_atom": 0.41, "mean_states_per_eV_per_atom_in_ranges_from_the_fermi_level": {"−1.5 to 0 eV": 0.51, "−0.3 to 0 eV": 0.39, "0 to 0.3 eV": 0.45, "0 to 1.5 eV": 0.89}, "shares_at_the_fermi_level_percent": {"Y 4d": 62, "La 5d": 30, "La 4f": 3, "N 2p": 2, "In 5p": 1, "the rest": 3}, "states_at_the_fermi_level_per_eV_per_atom_of_its_element": {"La 5d": 0.61, "La 4f": 0.052, "Y 4d": 0.64, "In 5s": 0.003, "In 5p": 0.015, "N 2p": 0.032}}, "ground_state": {"method": "r²SCAN", "program": "our DFT code", "energy_above_hull_meV_per_atom": 46, "magnetic_order": "none"}, "notes_on_the_results": {"notes": ["Within 1.5 eV of the Fermi level the density of states, per eV and atom and averaged over about 0.1 eV, is highest (1.64) at +1.15 eV. Within 1.5 eV of the Fermi level it is lowest (0.25) at −0.55 eV."]}, "run_times": {"this_property": ["Our DFT code, r²SCAN single point with density of states (5 atoms, 7×7×7 k-mesh, 2,548-point k-mesh for the density of states): 17 s on 4 vCPUs (AMD EPYC)."]}}